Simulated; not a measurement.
{"formula": "Co2MnSb", "space_group": "Fm-3m", "property": "surface energy and work function", "of": {"face": "(1 1 1)", "termination": "half a plane of Mn, with Co at 0.86 Å beneath it as cut"}, "method": {"name": "r²SCAN on a slab", "program": "dft", "known_error": "In our r²SCAN tests on four faces of Fe and Ni, work functions were 0.25 to 1.0 eV too low, and Fe's mean surface energy matched measurement; other magnets' are untested."}, "notes": ["The slab was started in the crystal's magnetic order, and no other was tried at the face.", "The surface stress is rough: in our test on one face of a metal, it went from 0.8 to 1.9 N/m with the mesh and the thickness.", "The moments are sizes, for each element's outermost atoms, however deep those lie. Each is within a sphere whose radius is about 0.4 of its atom's shortest bond, so a change in that bond at the face changes the value by that alone.", "The cut leaves half of one plane on each side, and a face that ends in a whole plane can have very different values.", "The cut breaks 25.9 Co–Mn (2.59 Å), 19.4 Co–Co (2.99 Å), 19.4 Mn–Sb (2.99 Å) and 12.9 Co–Sb (2.59 Å) bonds per nm², for the two new faces together.", "The slab is bare and stoichiometric. A learned potential (PET-OMat) chose its cut and starting positions, from which r²SCAN relaxed it. A reconstruction may have been missed, and no other thickness was tried.", "The values leave out spin–orbit coupling.", "The remaining notes are on the crystal's structure and ground state.", "r²SCAN can give a metal moments that are too large, or that the real one lacks, and can choose the wrong order."], "structure": {"cell": {"a": 5.973}, "sites": [["Co", "8c", 0.25, 0.25, 0.25], ["Mn", "4a", 0, 0, 0], ["Sb", "4b", 0.5, 0.5, 0.5]], "relaxed_in": "r²SCAN", "starting_structure": "a calculated one from the Materials Project", "slab": {"atoms": 24, "thickness_A": 10.3, "surface_cell": {"a": 4.22, "b": 7.32, "gamma": 90.0}}}, "values": {"surface_energy_J_per_m2": 2.11, "work_function_eV": 3.72, "tensile_surface_stress_averaged_over_directions_N_per_m": 0.2, "outer_atoms_move_out_from_slab_middle_A": {"Mn": -0.18}, "moment_within_spheres_of_topmost_atoms_μB": {"Mn": 3.85, "Co": 1.38}, "their_moment_within_spheres_in_the_crystal_μB": {"Mn": 3.6, "Co": 1.29}}, "ground_state": {"method": "r²SCAN", "program": "dft", "energy_above_hull_meV_per_atom": 0, "magnetic_order": "ferromagnetic"}, "notes_on_the_results": {"notes": ["Another cut of this face gives 2.08 J/m², as the mean of its two sides."]}, "run_times": {"this_property": ["The learned potential PET-OMat, first guess at the structure, which DFT may not use (4 atoms): 10 s on 4 vCPUs (AMD EPYC).", "The learned potential PET-OMat, screening and relaxations of candidate slabs, 3 runs (at most 96 atoms): from 17 s (1 face) to 72 s (7 faces) on 16 vCPUs, summing to 1.8 min.", "r²SCAN relaxation in a fixed cell, 5 runs (spin-polarised, cell with vacuum): from 28 s (12 atoms, 81 k-points, 5 steps) to 1.8 min (32 atoms, 49 k-points, 7 steps) on 16 vCPUs (AMD EPYC), summing to 5.2 min.", "r²SCAN single point, 7 runs (spin-polarised): from 27 s (12 atoms, 169 k-points, cell with vacuum) to 3.0 min (32 atoms, 100 k-points, cell with vacuum) on 16 vCPUs (AMD EPYC), summing to 8.3 min.", "r²SCAN single point, 3 runs (4 atoms, spin-polarised): from 51 s (3,211 k-points) to 1.9 min (4,030 k-points) on 4 vCPUs (AMD EPYC), summing to 3.8 min.", "Together these used 4.4 vCPU-hours.", "These runs were for 5 cuts of its faces together."]}}